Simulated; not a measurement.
{"formula": "Sr8Ga7", "space_group": "P2_13", "property": "Bader charges", "method": {"name": "r²SCAN, with Bader's analysis of the density", "program": "our DFT code", "known_error": "In our tests on over 100 crystals, our DFT code's and VASP's mean charges of an element differed by 0.01 e in the median, and by about 0.3 e at most, in perchlorates, where our DFT code's match a calculation with all the electrons."}, "notes": ["Sites are numbered by element in the order of the structure's list, and are given only where an element's atoms differ by 0.05 e or more.", "A Bader charge is not an oxidation state: in a salt it's usually smaller, and in an alloy it also counts how the atoms share the space.", "Our own script averages the atoms' charges, and gives any maximum of the density on a bond between two like atoms of a non-metal or metalloid to those atoms.", "Electrons between the atoms, as in an electride, count as an atom's unless the density has a maximum there."], "caution": "The crystal's structure or ground state is in some doubt; see the notes after the results.", "structure": {"cell": {"a": 12.441}, "sites": [["Sr", "4a", 0.0639, 0.0639, 0.0639], ["Sr", "4a", 0.4374, 0.4374, 0.4374], ["Sr", "12b", 0.0449, 0.7714, 0.6884], ["Sr", "12b", 0.0484, 0.7547, 0.1929], ["Ga", "4a", 0.8165, 0.8165, 0.8165], ["Ga", "12b", -0.0001, 0.3299, 0.0622], ["Ga", "12b", 0.0056, 0.3244, 0.5568]], "relaxed_in": "r²SCAN", "starting_structure": "a measured one from the Crystallography Open Database"}, "values": {"mean_charges_e": {"Sr": 1.23, "Ga": -1.39}, "charges_of_unlike_sites_e": {"Sr1": 1.29, "Sr2": 1.28, "Sr3": 1.18, "Sr4": 1.25, "Ga1": -1.35, "Ga2": -1.51, "Ga3": -1.29}, "mean_basin_volumes_Å3": {"Sr": 24.9, "Ga": 39.9}, "electrons_outside_the_atoms_per_formula_unit": 0.09}, "ground_state": {"method": "r²SCAN", "program": "our DFT code", "energy_above_hull_meV_per_atom": 0, "magnetic_order": "ferromagnetic", "kind_of_order_is_decided_in_this_method": false}, "notes_on_the_results": {"notes": ["The density has maxima away from the nuclei, whose 0.09 electrons per formula unit belong to no atom.", "The remaining notes are on the crystal's structure and ground state.", "The magnetic order is undecided, since a rougher run with opposed spins, which are slight within the atomic spheres, ended near or below parallel spins and wasn't followed up. DFT often gives a metal weak moments that the real one lacks, so this one's may not be real."]}, "run_times": {"this_property": ["Our DFT code, r²SCAN single point with Bader charges (60 atoms, 54 k-points, spin-polarised): 9.9 min on 16 vCPUs (AMD EPYC)."]}}